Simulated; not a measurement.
{"formula": "Ag2B2SeS3", "space_group": "C2", "property": "surface energy and band edges", "of": {"face": "(3 0 -1)", "termination": "S, with Ag2B2SeS at 0.25 Å beneath it as cut"}, "method": {"name": "r²SCAN on a slab, with HSE06 for the band edges that are marked so", "program": "dft", "known_error": "In our tests on ten faces, ionisation energies were on average 0.4 eV off in HSE06 and 0.8 in r²SCAN, and up to 1.1 and 1.7 too low (MgO), and seven faces' affinities 0.3 and 0.4 eV off on average, and up to 0.9 and 1.2; the surface energy is untested."}, "notes": ["The band edges are the crystal's own, and leave out the face's states in the gap.", "The cut breaks 5.0 B–S (1.94 Å), 2.5 Ag–S (2.63 Å) and 2.5 Ag–Se (2.67 Å) bonds per nm², besides 5.0 Ag–Se (3.45 Å) contacts, for the two new faces together.", "The slab is bare and stoichiometric. A learned potential (PET-OMat) chose its cut and starting positions, from which r²SCAN relaxed it, with its middle held. A reconstruction may have been missed.", "The remaining notes are on the crystal's structure and ground state.", "r²SCAN puts Cu's and Ag's filled d levels too high, so such a compound's gap is typically 0.6 to 1.1 eV too narrow, and can close."], "values": {"surface_energy_J_per_m2": 0.3, "ionisation_energy_eV": 5.65, "electron_affinity_eV": 3.48, "ionisation_energy_hse06_eV": 6.04, "electron_affinity_hse06_eV": 3.3, "gap_at_face_eV": 1.52, "empty_surface_states_below_conduction_bottom_eV": 0.66, "tensile_surface_stress_averaged_over_directions_N_per_m": 1.0, "outer_atoms_move_out_from_slab_middle_A": {"S": 0.28}}, "structure": {"cell": {"a": 10.075, "b": 5.472, "c": 5.699, "beta": 121.21}, "sites": [["Ag", "4c", 0.1391, 0, 0.8991], ["B", "4c", 0.1289, 0.463, 0.3893], ["Se", "2a", 0, 0.6348, 0], ["S", "2b", 0, 0.296, 0.5], ["S", "4c", 0.2593, 0.2235, 0.3529]], "relaxed_in": "r²SCAN", "starting_structure": "a guess, made by putting other elements into a known structure and scaling its cell", "slab": {"atoms": 80, "thickness_A": 16.7, "surface_cell": {"a": 5.47, "b": 14.67, "gamma": 90.0}}}, "ground_state": {"method": "r²SCAN", "program": "dft", "energy_above_hull_meV_per_atom": 83, "magnetic_order": "none"}, "run_times": {"this_property": ["The learned potential PET-OMat, first guess at the structure, which DFT may not use (8 atoms): 10 s on 4 vCPUs (AMD EPYC).", "The learned potential PET-OMat, screening and relaxations of candidate slabs, 4 runs (at most 128 atoms): from 1.7 min (1 face) to 8.3 min (14 faces) on 16 vCPUs, summing to 14 min.", "r²SCAN single point, 10 runs (cell with vacuum): from 8 s (48 atoms, 6 k-points) to 25 s (80 atoms, 8 k-points) on 16 vCPUs, summing to 2.7 min.", "r²SCAN single point, 6 runs: from 7 s (8 atoms, 80 k-points) to 42 s (56 atoms, 3 k-points, cell with vacuum) on 4 vCPUs (Intel Xeon), summing to 2.2 min.", "r²SCAN relaxation in a fixed cell, 6 runs (cell with vacuum): from 9 s (24 atoms, 9 k-points, 6 steps) to 62 s (80 atoms, 6 k-points, 7 steps) on 16 vCPUs, summing to 3.2 min.", "r²SCAN single point with band energies, 3 runs (cell with vacuum): from 32 s (40 atoms, 16 k-points, bands at 38 k-points) to 2.1 min (80 atoms, 8 k-points, bands at 18 k-points) on 16 vCPUs, summing to 4.2 min.", "r²SCAN single point with band energies, 2 runs (8 atoms, bands at 1 k-point): 7 s (48 k-points) and 9 s (75 k-points) on 4 vCPUs (Intel Xeon).", "HSE06 single point with band energies (8 atoms, 75 k-points, bands at 6 k-points): 14 s on 16 vCPUs (AMD EPYC).", "HSE06 single point, 3 runs (cell with vacuum): from 19 s (24 atoms, 9 k-points) to 94 s (56 atoms, 3 k-points) on 16 vCPUs, summing to 3.0 min.", "Together these used 7.6 vCPU-hours.", "These runs were for 5 cuts of its faces together."]}}